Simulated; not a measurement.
{"formula": "TlCrGe2Cl8", "space_group": "P-3", "property": "effective masses", "method": {"name": "r²SCAN+U+rVV10 without spin–orbit coupling or phonons, as the bare bands' conductivity masses, averaged over each edge's carriers at 300 K", "program": "The DFT code and BoltzTraP2 26.3.1"}, "notes": ["A carrier's mass is the harmonic mean over directions.", "The distance to the next band is the least at one k-point, among the states within 0.1 eV of the edge.", "A density-of-states mass is that of one band with both spins which would hold as many carriers.", "The moments are held in their order, which a real crystal may have lost at 300 K. Another order, even of nearly the same energy, can halve or double a heavy mass.", "These masses can depend strongly on the U, and with the same U two codes differed by a quarter in one of our tests. Real carriers in such a crystal may hop as small polarons, which are left out.", "The remaining notes are on the crystal's structure and ground state.", "In our tests on five chlorides and bromides, the gap in r²SCAN with a U was up to 1.5 eV too narrow.", "r²SCAN+U+rVV10 can choose the wrong magnetic order, or give one to a crystal that really has none."], "caution": "Some of these results are doubtful; see the notes after them.", "structure": {"cell": {"a": 6.517, "c": 8.126}, "sites": [["Tl", "1a", 0, 0, 0], ["Cr", "1b", 0, 0, 0.5], ["Ge", "2d", "1/3", "2/3", 0.3334], ["Cl", "2d", "1/3", "2/3", 0.0571], ["Cl", "6g", 0.0743, 0.3222, 0.6697]], "relaxed_in": "r²SCAN+U+rVV10 (U = 1 eV on Cr)", "starting_structure": "a calculated one from the Alexandria database"}, "values": {"electron_mass_mₑ": 3.7, "electron_masses_by_direction_mₑ": {"in the ab plane": 2.6, "along c": 32}, "electron_density_of_states_mass_mₑ": 5.0, "effective_density_of_conduction_states_at_300_K_per_cm3": 2.8e+20, "conduction_bottom_at": "M", "distance_to_the_next_conduction_band_of_its_spin_eV": 0.06, "distance_to_the_conduction_bottom_of_the_other_spin_eV": 0.87, "hole_mass_mₑ": 4.0, "hole_masses_by_direction_mₑ": {"in the ab plane": 4.1, "along c": 4.0}, "hole_density_of_states_mass_mₑ": 3.8, "effective_density_of_valence_states_at_300_K_per_cm3": 1.8e+20, "valence_top_at": "Γ", "distance_to_the_next_valence_band_of_its_spin_eV": 0.21, "distance_to_the_valence_top_of_the_other_spin_eV": 0.17}, "ground_state": {"method": "r²SCAN+U+rVV10", "program": "dft", "energy_above_hull_meV_per_atom": 40, "magnetic_order": "ferromagnetic", "kind_of_order_is_decided_in_this_method": false}, "notes_on_the_results": {"notes": ["The remaining notes are on the crystal's structure and ground state.", "The crystal's relaxation began in space group P-1 with 12 atoms in the primitive cell, and ended within 0.03 Å of the higher symmetry of space group P-3.", "The magnetic order is undecided, since the lowest states are too close to rank with confidence.", "The gap depends on the order: in r²SCAN+U+rVV10 and on the same k-points, another state, with opposed spins and no net moment, has a gap that is 0.14 eV wider."], "on_the_method": {"known_error": "We have no test on magnets or on bands as narrow as its electrons' and holes', whose masses depend strongly on the functional and the U, and whose real carriers often hop as small polarons."}}, "run_times": {"this_property": ["r²SCAN+U+rVV10 single point with band energies, 6 runs (12 atoms, 144 k-points, spin-polarised): from 21 s (bands at 1 k-point) to 69 s (bands at 320 k-points) on 16 vCPUs, summing to 4.2 min.", "BoltzTraP2, band interpolation and Boltzmann transport (12 atoms, 6 bands, 416 irreducible k-points): 7 s on 4 vCPUs (AMD EPYC).", "Together these used 67 vCPU-minutes."]}}